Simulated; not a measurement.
{"formula": "Pd3Cd2In2", "space_group": "R-3m", "property": "orbital make-up of the electronic states", "method": {"name": "r²SCAN, with Löwdin's projections of the states", "program": "our DFT code", "known_error": "In our tests on 61 crystals, our DFT code and VASP agreed within 0.05 eV on a centre and 1 point on a share nine times in ten, but another choice of orbitals often changes a share by 10 to 60% of itself, and typically moves a centre by 0.1 eV, or by 0.3 for an early metal's d and 0.7 for a metal's p."}, "notes": ["Our DFT code projects the states on free atoms' orbitals, made orthogonal by Löwdin's method, and our own script averages over energy, so counts and shares are approximate.", "A shell's centre is the mean energy of the middle 80% of its filled states, over all its element's atoms, and its marks are the means around their 10% and 90% points. Its count includes its share of the bonds, so a formally empty shell has one too.", "In our tests against measurement (in arXiv:1505.05245 and arXiv:2007.11150), r²SCAN put the d states of Zn and Cd 1.6 to 3.2 eV too high.", "Energies are from the Fermi level, and states are counted down to −12 eV, or −17 for Cd 4d, In 5s and In 5p. A shell may have gaps between its marks, so its centre is a mean and needn't be a level. Weight in a distant band can pull a mark far out, and the centre too.", "Densities of states are of both spins, and are converged to about 5%, except beside narrow peaks and in dips. Those at the Fermi level are averaged over about 0.1 eV, so beside a steep edge they take in its tail.", "The rest of the states lies in shells that aren't named, such as most elements' outer s, or in no orbital, as between the atoms. Most metals' empty p shells aren't projected on, so their neighbours' counts and shares take in part of that weight.", "These states are calculated without spin–orbit coupling, which would split In 5p."], "values": {"filled_shells": {"Pd 4d": {"electrons_per_atom": 9.4, "centre_eV": -3.17, "lower_mark_eV": -4.6, "upper_mark_eV": -2.0}, "Cd 4d": {"electrons_per_atom": 10.0, "centre_eV": -8.97, "lower_mark_eV": -9.3, "upper_mark_eV": -8.6}, "In 5s": {"electrons_per_atom": 1.2, "centre_eV": -6.02, "lower_mark_eV": -8.7, "upper_mark_eV": -1.3}, "In 5p": {"electrons_per_atom": 2.3, "centre_eV": -3.36, "lower_mark_eV": -6.8, "upper_mark_eV": -0.5}}, "states_at_the_fermi_level_per_eV_per_atom": 0.29, "mean_states_per_eV_per_atom_in_ranges_from_the_fermi_level": {"−1.5 to 0 eV": 0.38, "−0.3 to 0 eV": 0.31, "0 to 0.3 eV": 0.28, "0 to 1.5 eV": 0.29}, "shares_at_the_fermi_level_percent": {"In 5p": 41, "Pd 4d": 25, "In 5s": 7, "Cd 4d": 1, "the rest": 26}, "states_at_the_fermi_level_per_eV_per_atom_of_its_element": {"Pd 4d": 0.17, "Cd 4d": 0.007, "In 5s": 0.074, "In 5p": 0.41}}, "structure": {"cell": {"a": 4.548, "c": 22.108}, "sites": [["Pd", "3a", 0, 0, 0], ["Pd", "6c", 0, 0, 0.257], ["Cd", "6c", 0, 0, 0.1313], ["In", "6c", 0, 0, 0.3832]], "relaxed_in": "r²SCAN", "starting_structure": "a calculated one from the Alexandria database"}, "ground_state": {"method": "r²SCAN", "program": "our DFT code", "energy_above_hull_meV_per_atom": 6, "magnetic_order": "none"}, "notes_on_the_results": {"notes": ["Within 1.5 eV of the Fermi level the density of states, per eV and atom and averaged over about 0.1 eV, is highest (0.47) at −0.80 eV. Within 1.5 eV of the Fermi level it is lowest (0.26) at −1.40 eV."]}, "run_times": {"this_property": ["Our DFT code, r²SCAN single point with density of states (7 atoms, 9×9×9 k-mesh, 17×17×17 k-mesh for the density of states): 13 s on 16 vCPUs (AMD EPYC)."]}}